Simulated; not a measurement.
{"formula": "Ba2PAt", "space_group": "R-3m", "property": "spin–orbit splittings at the band edges", "method": {"name": "r²SCAN with spin–orbit coupling", "program": "dft", "known_error": "In our tests on 11 semiconductors with no atom heavier than tellurium, r²SCAN's split-off energies were typically 5% under the measured ones (in Carrier and Wei, arXiv:cond-mat/0403409), while its gaps are usually too narrow, and its spin splittings have had only one test against measurement (Sakano et al., arXiv:1205.3005)."}, "notes": ["The bands, and so the gap, were made self-consistent with spin–orbit coupling, with no atom moved.", "The crystal has an inversion, which with time reversal keeps every level twofold, so no band's spins are split.", "Coordinates of k are in the reciprocal axes of the conventional cell.", "The remaining notes are on the crystal's structure and ground state.", "Nearly all the compounds of At from which the hull is built are copies of like elements' compounds, so a missing competing phase is likelier than usual.", "Spin–orbit coupling, left out unless a result names it, is strong in At. In our r²SCAN tests it raised four astatides' formation energies by 0.2 eV per At atom, lowered KAtF₄'s by as much, and narrowed the astatides' gaps by up to 0.9 eV.", "The gap in r²SCAN+rVV10 is typically 20 to 30% too narrow, by our tests."], "structure": {"cell": {"a": 4.747, "c": 25.259}, "sites": [["Ba", "6c", 0, 0, 0.268], ["P", "3a", 0, 0, 0], ["At", "3b", 0, 0, 0.5]], "relaxed_in": "r²SCAN+rVV10", "starting_structure": "a guess, made by putting other elements into another crystal's structure, with its cell estimated from like compounds, by learned potentials and a fit to DFT's volumes"}, "values": {"r²SCAN_gap_without_the_coupling_eV": 1.57, "r²SCAN_gap_with_the_coupling_eV": 1.52, "valence_top_at": "zone-boundary point k = (0, 0.5, 1)", "conduction_bottom_at": "zone-boundary point k = (0, 0.5, 1)", "valence_spin_splitting_meV": 0, "valence_spin_splitting_coefficient_α_eV_Å": 0, "conduction_spin_splitting_meV": 0, "conduction_spin_splitting_coefficient_α_eV_Å": 0}, "ground_state": {"method": "r²SCAN+rVV10", "program": "dft", "energy_above_hull_meV_per_atom": 0, "magnetic_order": "none"}, "notes_on_the_results": {"notes": ["Without the coupling, neither edge is a threefold level that lies clear of the other bands, so no split-off energy is given."]}, "run_times": {"this_property": ["r²SCAN single point, 2 runs (4 atoms): 6 s (64 k-points) and 12 s (256 k-points) on 4 vCPUs (Intel Xeon).", "r²SCAN single point with band energies, 2 runs (4 atoms, 64 k-points): 6 s (bands at 6 k-points) and 12 s (bands at 48 k-points) on 4 vCPUs (Intel Xeon).", "r²SCAN+SOC single point with band energies (4 atoms, 64 k-points, with a search for the band edges over many further k-points): 53 s on 16 vCPUs (Intel Xeon).", "Together these used 17 vCPU-minutes."]}}